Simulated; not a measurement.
{"formula": "Ba3MnN3", "space_group": "P6_3/m", "property": "band gap", "method": {"name": "HSE06, without phonons or spin–orbit coupling", "program": "dft", "known_error": "In our tests HSE06 left no gap in two magnets that are measured to have one of about 1 eV or more."}, "notes": ["The calculation keeps the crystal's symmetry, so it could miss a gap that needs orbitals or charges to order, or atoms to pair.", "The remaining notes are on the crystal's structure and ground state.", "r²SCAN can give a metal moments that are too large, or that the real one lacks, and can choose the wrong order."], "caution": "The crystal's structure or ground state is in some doubt; see the notes after the results.", "values": {"band_gap_eV": 0.0}, "structure": {"cell": {"a": 8.193, "c": 5.479}, "sites": [["Ba", "6h", 0.3625, 0.0833, 0.25], ["Mn", "2c", "1/3", "2/3", 0.25], ["N", "6h", 0.1332, 0.683, 0.25]], "relaxed_in": "r²SCAN", "starting_structure": "a calculated one from the Materials Project"}, "ground_state": {"method": "r²SCAN", "program": "dft", "energy_above_hull_meV_per_atom": 0, "band_gap_eV": 0.0, "magnetic_order": "antiferromagnetic"}, "notes_on_the_results": {"notes": ["The remaining notes are on the crystal's structure and ground state.", "Without a U, r²SCAN may turn an insulating nitride with moments into a metal: in our tests HSE06 opened a gap of over 0.3 eV in 12 of 40 such metals."]}, "run_times": {"this_property": ["HSE06 single point with band energies (14 atoms, 80 k-points, bands at 4 k-points, spin-polarised): 18 min on 16 vCPUs (AMD EPYC).", "HSE06 single point with band energies (14 atoms, 80 k-points, bands at 4 k-points, spin-polarised): 2.5 min on 32 vCPUs (AMD EPYC).", "PBEsol+U single point, 4 runs (14 atoms, 12 k-points, spin-polarised): 9 to 30 s each on 4 vCPUs (AMD EPYC), summing to 58 s.", "PBEsol+U search for the lowest filling of the orbitals (14 atoms, 12 k-points, spin-polarised, light settings): 19 s on 4 vCPUs (AMD EPYC).", "Together these used 6.1 vCPU-hours."]}}